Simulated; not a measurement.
{"formula": "Sr10(AsO4)6S", "space_group": "P-3", "property": "electric field gradients and quadrupole couplings", "method": {"name": "r²SCAN", "program": "dft", "known_error": "In our tests on 74 crystals, 83 quadrupole couplings of various elements lay typically 10% from the measured ones, and within 25% four times in five, though small ones can be far off."}, "notes": ["The gradients are for atoms at rest. Vzz is the tensor's principal value of largest size. A coupling is the size of eQVzz/h, for the isotope's tabulated quadrupole moment Q (Stone, IAEA, INDC(NDS)-0833, 2021). A site's number counts its element's sites in the structure's order.", "The remaining notes are on the crystal's structure and ground state.", "The gap in r²SCAN is typically 20 to 30% too narrow, by our tests."], "caution": "Some of these results are doubtful; see the notes after them.", "values": {"sites": {"Sr1": {"Vzz_1e21_V_per_m2": 2.79, "asymmetry": 0.0, "isotope": "87Sr", "quadrupole_coupling_size_MHz": 20.6, "highest_NQR_line_MHz": 3.43}, "Sr2": {"Vzz_1e21_V_per_m2": -6.07, "asymmetry": 0.0, "isotope": "87Sr", "quadrupole_coupling_size_MHz": 44.7, "highest_NQR_line_MHz": 7.46}, "Sr3": {"Vzz_1e21_V_per_m2": -7.85, "asymmetry": 0.4, "isotope": "87Sr", "quadrupole_coupling_size_MHz": 57.9, "highest_NQR_line_MHz": 9.52}, "As": {"Vzz_1e21_V_per_m2": 1.63, "asymmetry": 0.92, "Vzz_axis": "at 55° to its shortest bond (to O)", "isotope": "75As", "quadrupole_coupling_size_MHz": 12.3, "highest_NQR_line_MHz": 6.96}, "O1": {"Vzz_1e21_V_per_m2": 12.0, "asymmetry": 0.24, "isotope": "17O", "quadrupole_coupling_size_MHz": 7.4, "highest_NQR_line_MHz": 2.2}, "O2": {"Vzz_1e21_V_per_m2": 11.7, "asymmetry": 0.1, "isotope": "17O", "quadrupole_coupling_size_MHz": 7.21, "highest_NQR_line_MHz": 2.16}, "O3": {"Vzz_1e21_V_per_m2": 11.7, "asymmetry": 0.06, "isotope": "17O", "quadrupole_coupling_size_MHz": 7.25, "highest_NQR_line_MHz": 2.17}, "O4": {"Vzz_1e21_V_per_m2": 12.2, "asymmetry": 0.12, "isotope": "17O", "quadrupole_coupling_size_MHz": 7.55, "highest_NQR_line_MHz": 2.26}, "S": {"Vzz_1e21_V_per_m2": 4.12, "asymmetry": 0.0, "isotope": "33S", "quadrupole_coupling_size_MHz": 6.92, "highest_NQR_line_MHz": 3.46}}}, "structure": {"cell": {"a": 10.109, "c": 7.326}, "sites": [["Sr", "2d", "1/3", "2/3", 0.0154], ["Sr", "2d", "1/3", "2/3", 0.5207], ["Sr", "6g", 0.0123, 0.2559, 0.7566], ["As", "6g", 0.0279, 0.3985, 0.2539], ["O", "6g", 0.0694, 0.3029, 0.4121], ["O", "6g", 0.1065, 0.3866, 0.0557], ["O", "6g", 0.1165, 0.5885, 0.3], ["O", "6g", 0.1637, 0.6799, 0.7584], ["S", "1a", 0, 0, 0]], "relaxed_in": "r²SCAN", "starting_structure": "a guess, made by putting other elements into another crystal's structure, and relaxing or resizing it with learned potentials"}, "ground_state": {"method": "r²SCAN", "program": "dft", "energy_above_hull_meV_per_atom": 0, "magnetic_order": "none"}, "notes_on_the_results": {"notes": ["By Löwdin's projections, As's p orbital along the axis of Vzz holds 0.68 electrons, and the two across it 0.67 each on average. These counts move charge from anions to cations, so they compare only between sites with like neighbours, and to about 0.03 electron. In our tests an imbalance of under 0.2 electron followed the gradient poorly.", "Where the asymmetry is near 1, Vzz's sign and axis say little."]}, "run_times": {"this_property": ["r²SCAN single point with electric field gradients (41 atoms, 80 k-points): 16 s on 16 vCPUs (AMD EPYC).", "r²SCAN single point (41 atoms, 80 k-points): 26 s on 16 vCPUs (AMD EPYC).", "Together these used 11 vCPU-minutes."]}}